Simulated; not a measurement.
{"formula": "Fr2PaF6", "space_group": "P-3m1", "property": "magnetic ground state among collinear orders", "method": {"name": "r²SCAN", "program": "dft", "known_error": "On compounds of Ce, Yb and the actinides in our tests, it told rightly whether a magnet has a net moment or is an antiferromagnet in 29 of 41, and gave moments to 30 of 43 that have no magnetic order."}, "notes": ["The moments are spins alone, and a site's is that within a sphere whose radius is about 0.4 of its atom's shortest bond.", "The values with spin–orbit coupling rest on a further run, with no atom moved and the spins started along c. All the others leave it out.", "Nearly all the compounds of Fr from which the hull is built are copies of like elements' compounds, so a missing competing phase is likelier than usual.", "Few compounds of Pa have been made, so a missing competing phase is likelier than usual.", "A partly filled 5f shell has several states in r²SCAN, and a calculation can end in one that is up to 0.1 eV per atom above the lowest, with another gap and another ranking of the magnetic orders.", "The moments on protactinium are the spins alone, without the orbital moment, which opposes the spin and is usually as large or larger. The real moments on protactinium, and their order, may be quite different, or they may vanish.", "r²SCAN puts the filled 5f levels of protactinium too high and the empty ones too low, so the real gap may be much wider than r²SCAN's, as it was by 1.5 to 2 eV in our tests of three dioxides.", "With spin–orbit coupling a gap in r²SCAN is usually too narrow, so it needn't be nearer the real one than the gap without."], "caution": "Some of these results are doubtful; see the notes after them.", "structure": {"cell": {"a": 6.778, "c": 5.035}, "sites": [["Fr", "2d", "1/3", "2/3", 0.2981], ["Pa", "1a", 0, 0, 0], ["F", "6i", 0.1584, 0.8416, 0.7669]], "relaxed_in": "r²SCAN", "starting_structure": "a guess, made by putting other elements into another crystal's structure, with its cell estimated from like compounds, by learned potentials and a fit to DFT's volumes"}, "values": {"magnetic_order": "ferromagnetic", "kind_of_order_is_decided_in_this_method": false, "net_moment_μB_per_formula_unit": 1.0, "magnetisation_T": 0.058, "site_moments_μB": {"Pa": 0.78}, "with_spin_orbit": {"sizes_of_spin_moments_μB": {"Pa": 0.73}, "net_spin_moment_μB_per_formula_unit": 0.95}, "without_it_on_the_same_k_points": {"sizes_of_spin_moments_μB": {"Pa": 0.78}, "net_spin_moment_μB_per_formula_unit": 1.0}, "list_of_orders": [{"order": "spins opposed in all of the Pa–Pa pairs at 5.04 Å and 2/3 at 6.78 Å", "energy_meV_per_magnetic_atom": -0.1}, {"order": "spins opposed in all of the Pa–Pa pairs at 5.04 Å and none at 6.78 Å", "energy_meV_per_magnetic_atom": -0.1}, {"order": "parallel spins", "energy_meV_per_magnetic_atom": 0}, {"order": "spins opposed in none of the Pa–Pa pairs at 5.04 Å and 2/3 at 6.78 Å", "energy_meV_per_magnetic_atom": 0.0}]}, "ground_state": {"method": "r²SCAN", "program": "dft", "energy_above_hull_meV_per_atom": 0}, "notes_on_the_results": {"notes": ["By their coarse meshes of k-points, the list's energies can be several meV off.", "The lowest orders that were compared lie within 1 meV per magnetic atom of each other, so in this method the crystal would order only below about 10 K, if at all, unless other pairs of spins couple more strongly.", "The magnetic order is undecided, since the lowest states are too close to rank with confidence. One of them has opposed spins and no net moment, and the values are for another.", "No state is clearly lower than this one, of those found from five collinear starts. The list's distances and energies, per Pa, are from rougher runs with fewer k-points, on the structure relaxed from parallel spins. With the full k-points, and relaxed only where that promised a gain, the best other state lies 0.1 meV per Pa lower. That is so slight that parallel spins are shown by convention. The gap depends on the order: in r²SCAN and on the same k-points, another state, with opposed spins and no net moment, has a gap that is 0.06 eV wider. The list leaves out the state without moments, which lies at +579."]}}